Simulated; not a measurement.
{"formula": "Mg2PtCu3", "space_group": "R-3m", "property": "electric field gradients and quadrupole couplings", "method": {"name": "r²SCAN", "program": "dft", "known_error": "These runs use's own PAW data, which differ from the ground state's."}, "notes": ["The gradients are for atoms at rest. Vzz is the tensor's principal value of largest size. A coupling is the size of eQVzz/h, for the isotope's tabulated quadrupole moment Q (Stone, IAEA, INDC(NDS)-0833, 2021).", "Spin–orbit coupling is left out, which can move the gradients at and beside Pt. In our tests it moved some heavy elements' by next to nothing, and Bi's in Bi₂Se₃ by over half.", "We haven't compared a gradient at Pt with measurement, so the known error doesn't cover it."], "caution": "Some of these results are doubtful; see the notes after them.", "values": {"sites": {"Mg": {"Vzz_1e21_V_per_m2": 1.25, "asymmetry": 0.0, "isotope": "25Mg", "quadrupole_coupling_size_MHz": 5.99, "highest_NQR_line_MHz": 1.8}, "Pt": {"Vzz_1e21_V_per_m2": -31.4, "asymmetry": 0.0, "Vzz_axis": "along c"}, "Cu": {"Vzz_1e21_V_per_m2": -8.19, "asymmetry": 0.24, "isotope": "63Cu", "quadrupole_coupling_size_MHz": 43.6, "highest_NQR_line_MHz": 22.0}}}, "structure": {"cell": {"a": 4.854, "c": 12.926}, "sites": [["Mg", "6c", 0, 0, 0.3736], ["Pt", "3a", 0, 0, 0], ["Cu", "9d", 0.5, 0, 0.5]], "relaxed_in": "r²SCAN", "starting_structure": "a guess, made by putting other elements into another crystal's structure, and relaxing or resizing it with learned potentials"}, "ground_state": {"method": "r²SCAN", "program": "dft", "energy_above_hull_meV_per_atom": 0, "magnetic_order": "none"}, "notes_on_the_results": {"notes": ["By Löwdin's projections in the DFT code, Pt's d orbitals hold 9.35 electrons, and dxy + dx²−y² − (dxz + dyz)/2 − dz² is +0.10, with z along the axis of Vzz. These counts move charge from anions to cations, so they compare only between sites with like neighbours, and to about 0.03 electron. A positive imbalance makes Vzz more positive, but uneven p orbitals, which aren't counted, often outweigh it.", "The gradient at Pt is what is left of large parts that cancel.", "At Mg and Cu, a coarser mesh of k-points may change the gradient by up to a quarter, or by 0.04 × 10²¹ V/m² where it is small."]}, "run_times": {"this_property": ["r²SCAN single point with electric field gradients (6 atoms, 17×17×17 k-mesh): 57 s on 4 vCPUs (Intel Xeon).", "r²SCAN single point with electric field gradients on a coarser k-mesh as a check (6 atoms, 13×13×13 k-mesh): 19 s on 4 vCPUs (Intel Xeon).", "r²SCAN single point (6 atoms, 1,024 k-points): 15 s on 4 vCPUs (AMD EPYC).", "Together these used 6.1 vCPU-minutes."]}}